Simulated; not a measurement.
{"formula": "UWB4", "space_group": "Cmmm", "property": "orbital make-up of the electronic states", "method": {"name": "r²SCAN, with Löwdin's projections of the states", "program": "our DFT code", "known_error": "In our tests on 61 crystals, our DFT code and VASP agreed within 0.05 eV on a centre and 1 point on a share nine times in ten, but another choice of orbitals often changes a share by 10 to 60% of itself, and typically moves a centre by 0.1 eV, or by 0.3 for an early metal's d and 0.7 for a metal's p."}, "notes": ["Our DFT code projects the states on free atoms' orbitals, made orthogonal by Löwdin's method, and our own script averages over energy, so counts and shares are approximate.", "A shell's centre is the mean energy of the middle 80% of its filled states, over all its element's atoms, and its marks are the means around their 10% and 90% points. Its count includes its share of the bonds, so a formally empty shell has one too.", "Energies are from the Fermi level, and states are counted down to −12 eV, or −17 for U 6d, W 5d and B 2p. A shell may have gaps between its marks, so its centre is a mean and needn't be a level. Weight in a distant band can pull a mark far out, and the centre too.", "In reality the 5f states of U are much changed by spin–orbit coupling and by correlation, which are left out, so their figures are only a rough guide.", "Densities of states are of both spins, and are converged to about 5%, except beside narrow peaks and in dips. Those at the Fermi level are averaged over about 0.1 eV, so beside a steep edge they take in its tail.", "The rest of the states lies in shells that aren't named, such as most elements' outer s, or in no orbital, as between the atoms. Most metals' empty p shells aren't projected on, so their neighbours' counts and shares take in part of that weight.", "The d shell of U is wide enough to take in part of the neighbours' states, so its weight in the filled states and at the Fermi level can be too high.", "These states are calculated without spin–orbit coupling, which would split W 5d.", "The remaining notes are on the crystal's structure and ground state.", "A partly filled 5f shell has several states in r²SCAN, and a calculation can end in one that is up to 0.1 eV per atom above the lowest, with another gap and another ranking of the magnetic orders. In our tests, r²SCAN's volumes for metals with moments on uranium ran from 4% too small to 7% too large.", "DFT can miss strong correlation in the 5f bands of uranium, so the real states at the Fermi level may be quite different.", "r²SCAN can give a metal moments that are too large, or that the real one lacks, and can choose the wrong order."], "caution": "The crystal's structure or ground state is in some doubt; see the notes after the results.", "structure": {"cell": {"a": 7.361, "b": 9.427, "c": 3.66}, "sites": [["U", "4i", 0, 0.2001, 0], ["W", "4g", 0.3216, 0, 0], ["B", "4h", 0.1208, 0, 0.5], ["B", "4j", 0, 0.4065, 0.5], ["B", "8q", 0.2249, 0.3415, 0.5]], "relaxed_in": "r²SCAN", "starting_structure": "a calculated one from the Materials Project"}, "values": {"filled_shells": {"U 6d": {"electrons_per_atom": 2.7, "centre_eV": -4.4, "lower_mark_eV": -10.2, "upper_mark_eV": -1.1}, "U 5f": {"electrons_per_atom": 2.8, "centre_eV": -1.17, "lower_mark_eV": -3.8, "upper_mark_eV": -0.2}, "W 5d": {"electrons_per_atom": 4.7, "centre_eV": -3.61, "lower_mark_eV": -8.4, "upper_mark_eV": -0.9}, "B 2p": {"electrons_per_atom": 2.4, "centre_eV": -4.82, "lower_mark_eV": -9.6, "upper_mark_eV": -2.1}}, "states_at_the_fermi_level_per_eV_per_atom": 0.38, "mean_states_per_eV_per_atom_in_ranges_from_the_fermi_level": {"−1.5 to 0 eV": 0.4, "−0.3 to 0 eV": 0.39, "0 to 0.3 eV": 0.57, "0 to 1.5 eV": 0.87}, "shares_at_the_fermi_level_percent": {"U 5f": 57, "W 5d": 24, "B 2p": 9, "U 6d": 8, "the rest": 2}, "states_at_the_fermi_level_per_eV_per_atom_of_its_element": {"U 6d": 0.19, "U 5f": 1.28, "W 5d": 0.54, "B 2p": 0.052}}, "ground_state": {"method": "r²SCAN", "program": "our DFT code", "energy_above_hull_meV_per_atom": 0, "magnetic_order": "antiferromagnetic"}, "notes_on_the_results": {"notes": ["Within 1.5 eV of the Fermi level the density of states, per eV and atom and averaged over about 0.1 eV, is highest (1.21) at +0.90 eV. Within 1.5 eV of the Fermi level it is lowest (0.20) at −1.45 eV.", "The remaining notes are on the crystal's structure and ground state.", "The ground state's moments on uranium are the spins alone, without the orbital moments that spin–orbit coupling brings. The real moments on uranium, and their order, may be quite different, and in many such metals they vanish."]}, "run_times": {"this_property": ["Our DFT code, r²SCAN single point with density of states (24 atoms, 180 k-points, 1,296-point k-mesh for the density of states, spin-polarised): 87 s on 16 vCPUs (Intel Xeon)."]}}